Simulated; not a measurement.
{"formula": "La4N2Te3", "space_group": "C2/m", "property": "phonon spectrum", "method": {"name": "harmonic phonons by finite displacements in r²SCAN+rVV10", "program": "The DFT code for the forces and phonopy 4.13 for the interpolation, with our own scripts for the force constants and sums", "known_error": "In our tests of r²SCAN on insulators without moments, the highest optical frequency at Γ, without any longitudinal shift, was typically 1.3% from the measured one (91 crystals) and the entropy at 298 K 1.2% (62), with nine in ten within about 6 and 4%, but one soft polar mode was 30% too low."}, "notes": ["The force constants are from frozen waves at 6 distinct wavevectors, on a superlattice that is at least 8 Å across.", "The LO–TO splitting is from Born charges and ε∞ found by perturbation theory with r²SCAN.", "The optical frequencies at Γ are without the shift of the longitudinal modes.", "On a superlattice under 10 Å across the displacements may be off by 5% or more, since it has few of the long waves on which they rest.", "The sums over the modes are given whether or not the crystal survives to each temperature, and leave out anharmonicity and thermal expansion.", "An instability between the calculated wavevectors could be missed, as could a weak one to a uniform strain.", "The Debye temperature is that of a Debye spectrum with the same mean frequency, and can lie far from the usual one, which rests on the sound waves.", "The dispersion's lines are in the reciprocal axes of the conventional cell, and run from Γ up to the wave that doubles the primitive cell. A point with * is interpolated, which is least sure for the lowest branches, and can make a real mode imaginary. At ζ = 0 the longitudinal modes have their shift for that direction. On a superlattice under 10 Å across, a low mode with * can be off by half or more, as one was in our test of HfVGe.", "Wavevectors q are in the reciprocal axes of the conventional cell.", "The values leave out spin–orbit coupling.", "The remaining notes are on the crystal's structure and ground state.", "Without spin–orbit coupling, a narrow gap in r²SCAN+rVV10 of a compound of Sb, Te, Hg or Tl can be too wide as well as too narrow.", "With spin–orbit coupling a gap in r²SCAN+rVV10 is usually too narrow, so it needn't be nearer the real one than the gap without."], "caution": "The crystal's structure or ground state is in some doubt; see the notes after the results.", "values": {"has_imaginary_modes": false, "highest_frequency_cm-1": 564, "optical_frequencies_at_gamma_cm-1": [61, 62, 63, 70, 72, 82, 86, 92, 98, 104, 115, 118, 122, 134, 149, 158, 173, 175, 255, 325, 346, 428, 470, 552], "highest_longitudinal_frequency_at_gamma_cm-1": 560, "frequencies_at_zone_boundary_cm-1": {"q = (0, 0, 1/2)": [30, 33, 43, 49, 60, 69, 71, 73, 79, 91, 92, 97, 103, 116, 118, 125, 134, 147, 167, 171, 176, 257, 323, 341, 455, 530, 561], "q = (1, 0, 1/2)": [32, 33, 53, 55, 56, 64, 71, 74, 76, 88, 89, 95, 97, 115, 117, 123, 136, 156, 167, 168, 183, 256, 325, 349, 424, 530, 559], "q = (1, 0, 0)": [33, 45, 47, 48, 61, 63, 65, 75, 75, 87, 91, 97, 100, 115, 119, 126, 136, 154, 154, 174, 185, 256, 324, 348, 466, 496, 555], "q = (1/2, 1/2, 0)": [50, 52, 66, 67, 76, 79, 79, 90, 90, 98, 101, 115, 117, 120, 124, 129, 146, 152, 161, 165, 171, 312, 312, 397, 404, 503, 508], "q = (1/2, 1/2, 1/2)": [51, 56, 59, 66, 75, 76, 78, 89, 98, 100, 102, 112, 117, 119, 123, 128, 146, 158, 159, 166, 166, 306, 317, 395, 404, 507, 512]}, "dispersion_cm-1": {"(ζ, 0, 0)": {"ζ = 0": [0, 0, 0, 61, 63, 63, 70, 73, 82, 92, 92, 98, 104, 115, 120, 122, 134, 158, 165, 175, 183, 255, 325, 346, 466, 486, 552], "ζ = 1/2*": [23, 28, 43, 51, 58, 64, 68, 72, 81, 88, 90, 97, 101, 115, 121, 125, 135, 156, 161, 178, 180, 256, 324, 347, 470, 486, 554], "ζ = 1": [33, 45, 47, 48, 61, 63, 65, 75, 75, 87, 91, 97, 100, 115, 119, 126, 136, 154, 154, 174, 185, 256, 324, 348, 466, 496, 555]}, "(0, ζ, 0)": {"ζ = 0": [0, 0, 0, 61, 62, 70, 72, 73, 82, 86, 92, 103, 104, 115, 118, 122, 144, 149, 158, 173, 175, 325, 346, 356, 428, 470, 552], "ζ = 1/2*": [50, 58, 59, 67, 74, 80, 82, 86, 100, 100, 101, 111, 116, 121, 121, 129, 146, 156, 158, 165, 170, 309, 314, 399, 402, 505, 507], "ζ = 1": [33, 45, 47, 48, 61, 63, 65, 75, 75, 87, 91, 97, 100, 115, 119, 126, 136, 154, 154, 174, 185, 256, 324, 348, 466, 496, 555]}, "(0, 0, ζ)": {"ζ = 0": [0, 0, 0, 61, 63, 68, 70, 77, 82, 92, 92, 98, 104, 115, 118, 122, 134, 158, 160, 175, 175, 255, 325, 346, 444, 545, 552], "ζ = 1/4*": [17, 20, 37, 52, 58, 69, 70, 76, 86, 90, 91, 97, 103, 115, 120, 121, 134, 152, 162, 174, 176, 256, 324, 344, 449, 535, 558], "ζ = 1/2": [30, 33, 43, 49, 60, 69, 71, 73, 79, 91, 92, 97, 103, 116, 118, 125, 134, 147, 167, 171, 176, 257, 323, 341, 455, 530, 561]}}, "density_of_states": {"bin_width_cm-1": 40, "percent_of_modes": [3, 25, 25, 16, 8, 0, 1, 4, 3, 2, 3, 1, 4, 3, 0]}, "mean_frequency_cm-1": 170, "mean_frequency_by_element_cm-1": {"La": 117, "N": 396, "Te": 91}, "debye_temperature_of_the_mean_frequency_K": 327, "widest_gap_cm-1": 70, "branch_groups": [{"branches": 21, "range_cm-1": [0, 185], "kinetic_energy_percent": {"La": 56, "Te": 43}}, {"branches": 6, "range_cm-1": [255, 564], "kinetic_energy_percent": {"N": 96}}], "zero_point_energy_meV_per_atom": 31.7, "vibrational_free_energy_meV_per_atom": {"50 K": 31, "100 K": 25, "200 K": 1, "298 K": -33, "600 K": -180, "1000 K": -433}, "vibrational_entropy_J_per_K_mol_atoms": {"50 K": 6.1, "100 K": 15.6, "200 K": 28.9, "298 K": 37.8, "600 K": 54.4, "1000 K": 67.0}, "isochoric_heat_capacity_J_per_K_mol_atoms": {"50 K": 10.3, "100 K": 16.7, "200 K": 21.3, "298 K": 23.0, "600 K": 24.4, "1000 K": 24.7}, "isochoric_specific_heat_at_298_K_J_per_g_K": 0.214, "mean_on_site_force_constant_N_per_m": {"La": 142, "N": 139, "Te": 72}, "rms_displacement_along_one_axis_at_298_K_Å": {"La": 0.092, "N": 0.096, "Te": 0.109}, "rms_displacement_along_one_axis_at_0_K_Å": {"La": 0.036, "N": 0.06, "Te": 0.041}, "rms_displacement_by_axis_at_298_K_Å": {"La": {"a": 0.095, "b": 0.092, "c": 0.092}, "N": {"a": 0.1, "b": 0.098, "c": 0.093}, "Te": {"a": 0.109, "b": 0.099, "c": 0.128}}}, "structure": {"cell": {"a": 14.354, "b": 4.306, "c": 9.781, "beta": 121.31}, "sites": [["La", "4i", 0.1255, 0, 0.4139], ["La", "4i", 0.3086, 0, 0.8628], ["N", "4i", 0.3066, 0, 0.6359], ["Te", "2a", 0, 0, 0], ["Te", "4i", 0.3863, 0, 0.2783]], "relaxed_in": "r²SCAN+rVV10", "starting_structure": "a calculated one from the Alexandria database"}, "ground_state": {"method": "r²SCAN+rVV10", "program": "dft", "energy_above_hull_meV_per_atom": 33, "magnetic_order": "none"}, "notes_on_the_results": {"notes": ["The zone's boundary is listed only where a wave doubles the cell. The softest mode there has 56% of its kinetic energy on Te and 43% on La, and moves the atoms mostly along a. Te moves furthest.", "The remaining notes are on the crystal's structure and ground state.", "The crystal lies 33 meV per atom above another structure of this formula, one from the Materials Project in space group Pnma."]}, "run_times": {"this_property": ["r²SCAN+rVV10 single point (9 atoms, 128 k-points): 25 s on 4 vCPUs (AMD EPYC).", "r²SCAN+rVV10 single point, 80 runs: from 10 s (9 atoms, 128 k-points) to 42 s (18 atoms, 64 k-points) on 16 vCPUs, summing to 30 min.", "r²SCAN DFPT permittivity and Born charges with their ground state (9 atoms, 108 k-points, 375-point k-mesh for the density and further k-points of its own for the field's response): 93 s on 16 vCPUs (AMD EPYC).", "phonopy, phonon spectrum and thermal properties from given force constants (9 atoms): 3 s on 4 vCPUs (AMD EPYC).", "phonopy, phonon density of states from given force constants (9 atoms): 2 s on 4 vCPUs (AMD EPYC).", "phonopy, phonon dispersion from given force constants (9 atoms): 1 s on 4 vCPUs (AMD EPYC).", "Together these used 8.4 vCPU-hours."]}}